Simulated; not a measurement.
{"formula": "Cs2Te2", "space_group": "Pbam", "property": "phonon spectrum", "method": {"name": "harmonic phonons by finite displacements in r²SCAN+rVV10", "program": "Our DFT code for the forces and phonopy 4.13 for the interpolation, with our own scripts for the force constants and sums", "known_error": "In our tests of r²SCAN on insulators without moments, the highest optical frequency at Γ, without any longitudinal shift, was typically 1.3% from the measured one (91 crystals) and the entropy at 298 K 1.2% (62), with nine in ten within about 6 and 4%, but one soft polar mode was 30% too low."}, "notes": ["The force constants are from frozen waves at 10 distinct wavevectors, on a superlattice that is at least 15 Å across.", "The LO–TO splitting is from Born charges and ε∞ found by perturbation theory in our DFT code with r²SCAN.", "The sums over the modes are given whether or not the crystal survives to each temperature, and leave out anharmonicity and thermal expansion.", "An instability between the calculated wavevectors could be missed, as could a weak one to a uniform strain.", "The Debye temperature is that of a Debye spectrum with the same mean frequency, and can lie far from the usual one, which rests on the sound waves.", "The dispersion's lines are in the reciprocal axes of the conventional cell, and run from Γ up to the wave that doubles the primitive cell. A point with * is interpolated, which is least sure for the lowest branches, and can make a real mode imaginary. At ζ = 0 the longitudinal modes have their shift for that direction.", "Wavevectors q are in the reciprocal axes of the conventional cell.", "The values leave out spin–orbit coupling.", "The remaining notes are on the crystal's structure and ground state.", "The gap in r²SCAN+rVV10 is typically 20 to 30% too narrow, by our tests."], "caution": "The crystal's structure or ground state is in some doubt; see the notes after the results.", "values": {"has_imaginary_modes": false, "highest_frequency_cm-1": 174, "optical_frequencies_at_gamma_cm-1": [27, 36, 44, 48, 49, 53, 57, 57, 63, 64, 68, 69, 72, 73, 76, 78, 78, 82, 83, 171, 174], "frequencies_at_zone_boundary_cm-1": {"q = (0, 1/2, 0)": [19, 19, 22, 22, 33, 33, 48, 48, 52, 52, 64, 64, 67, 67, 69, 69, 76, 76, 83, 83, 84, 84, 173, 173], "q = (1/2, 1/2, 1/2)": [27, 27, 41, 41, 48, 48, 48, 48, 53, 53, 54, 54, 66, 66, 69, 69, 76, 76, 83, 83, 87, 87, 172, 172], "q = (0, 0, 1/2)": [28, 37, 41, 45, 45, 46, 47, 49, 59, 60, 64, 65, 66, 71, 74, 75, 75, 77, 78, 79, 80, 81, 171, 174], "q = (1/2, 0, 1/2)": [33, 33, 39, 39, 42, 42, 44, 44, 57, 57, 58, 58, 66, 66, 68, 68, 77, 77, 80, 80, 89, 89, 172, 172], "q = (1/2, 0, 0)": [33, 33, 34, 34, 42, 42, 52, 52, 52, 52, 64, 64, 66, 66, 67, 67, 72, 72, 79, 79, 82, 82, 173, 173], "q = (1/2, 1/2, 0)": [34, 34, 37, 37, 41, 41, 49, 49, 50, 50, 66, 66, 68, 68, 69, 69, 70, 70, 77, 77, 83, 83, 173, 173], "q = (0, 1/2, 1/2)": [39, 39, 39, 39, 43, 43, 55, 55, 58, 58, 64, 64, 66, 66, 72, 72, 74, 74, 78, 78, 82, 82, 172, 172]}, "dispersion_cm-1": {"(ζ, 0, 0)": {"ζ = 0": [0, 0, 0, 27, 36, 44, 48, 49, 53, 57, 60, 63, 63, 68, 69, 72, 73, 78, 78, 82, 83, 92, 171, 174], "ζ = 1/8*": [9, 10, 15, 30, 36, 45, 46, 49, 53, 57, 62, 62, 63, 68, 69, 72, 72, 77, 78, 82, 82, 91, 172, 174], "ζ = 1/4*": [18, 20, 29, 37, 37, 43, 47, 50, 51, 58, 59, 62, 67, 68, 69, 71, 72, 76, 76, 80, 83, 89, 172, 174], "ζ = 3/8*": [26, 28, 36, 37, 41, 45, 46, 50, 52, 55, 62, 63, 66, 68, 69, 70, 71, 73, 77, 77, 82, 86, 172, 173], "ζ = 1/2": [33, 33, 34, 34, 42, 42, 52, 52, 52, 52, 64, 64, 66, 66, 67, 67, 72, 72, 79, 79, 82, 82, 173, 173]}, "(0, ζ, 0)": {"ζ = 0": [0, 0, 0, 28, 36, 44, 48, 49, 53, 57, 57, 63, 68, 69, 69, 72, 73, 76, 78, 82, 83, 87, 171, 174], "ζ = 1/8*": [5, 6, 9, 27, 34, 45, 48, 49, 51, 55, 59, 63, 68, 69, 69, 72, 73, 77, 78, 82, 83, 87, 172, 174], "ζ = 1/4*": [10, 11, 17, 25, 31, 46, 46, 48, 50, 54, 61, 64, 67, 68, 68, 71, 74, 78, 78, 82, 83, 86, 172, 174], "ζ = 3/8*": [15, 17, 22, 26, 27, 40, 48, 48, 51, 53, 62, 64, 67, 68, 68, 70, 75, 77, 81, 83, 83, 85, 172, 173], "ζ = 1/2": [19, 19, 22, 22, 33, 33, 48, 48, 52, 52, 64, 64, 67, 67, 69, 69, 76, 76, 83, 83, 84, 84, 173, 173]}, "(0, 0, ζ)": {"ζ = 0": [0, 0, 0, 27, 36, 44, 48, 49, 53, 57, 57, 63, 63, 68, 69, 72, 73, 76, 78, 82, 83, 100, 171, 174], "ζ = 1/8*": [12, 13, 20, 28, 38, 41, 50, 50, 53, 58, 58, 62, 64, 68, 70, 73, 73, 76, 77, 81, 82, 98, 171, 174], "ζ = 1/4*": [24, 26, 31, 37, 38, 42, 51, 54, 54, 59, 60, 63, 65, 68, 71, 73, 75, 75, 78, 79, 80, 94, 171, 174], "ζ = 3/8*": [29, 35, 38, 38, 45, 45, 48, 54, 59, 60, 62, 62, 68, 69, 69, 72, 76, 77, 78, 79, 80, 87, 171, 174], "ζ = 1/2": [28, 37, 41, 45, 45, 46, 47, 49, 59, 60, 64, 65, 66, 71, 74, 75, 75, 77, 78, 79, 80, 81, 171, 174]}}, "density_of_states": {"bin_width_cm-1": 10, "percent_of_modes": [0, 1, 5, 11, 13, 13, 18, 19, 11, 0, 0, 0, 0, 0, 0, 0, 0, 8]}, "mean_frequency_cm-1": 68, "mean_frequency_by_element_cm-1": {"Cs": 58, "Te": 78}, "debye_temperature_of_the_mean_frequency_K": 131, "widest_gap_cm-1": 71, "branch_groups": [{"branches": 22, "range_cm-1": [0, 100], "kinetic_energy_percent": {"Cs": 55, "Te": 45}}, {"branches": 2, "range_cm-1": [171, 174], "kinetic_energy_percent": {"Te": 100}}], "zero_point_energy_meV_per_atom": 12.7, "vibrational_free_energy_meV_per_atom": {"50 K": 10, "100 K": -2, "200 K": -42, "298 K": -94, "600 K": -298, "1000 K": -629}, "vibrational_entropy_J_per_K_mol_atoms": {"50 K": 15.0, "100 K": 29.4, "200 K": 45.8, "298 K": 55.6, "600 K": 72.9, "1000 K": 85.6}, "isochoric_heat_capacity_J_per_K_mol_atoms": {"50 K": 18.3, "100 K": 22.7, "200 K": 24.3, "298 K": 24.7, "600 K": 24.9, "1000 K": 24.9}, "isochoric_specific_heat_at_298_K_J_per_g_K": 0.189, "mean_on_site_force_constant_N_per_m": {"Cs": 29, "Te": 62}, "rms_displacement_along_one_axis_at_298_K_Å": {"Cs": 0.159, "Te": 0.15}, "rms_displacement_along_one_axis_at_0_K_Å": {"Cs": 0.05, "Te": 0.048}, "rms_displacement_by_axis_at_298_K_Å": {"Cs": {"a": 0.158, "b": 0.149, "c": 0.168}, "Te": {"a": 0.16, "b": 0.148, "c": 0.143}}}, "structure": {"cell": {"a": 6.075, "b": 11.538, "c": 4.993}, "sites": [["Cs", "4g", 0.1645, 0.1379, 0], ["Te", "4h", 0.1374, 0.4024, 0.5]], "relaxed_in": "r²SCAN+rVV10", "starting_structure": "a calculated one from the Materials Project"}, "ground_state": {"method": "r²SCAN+rVV10", "program": "our DFT code", "energy_above_hull_meV_per_atom": 0, "magnetic_order": "none"}, "notes_on_the_results": {"notes": ["The optical frequencies at Γ are without the shift of the longitudinal modes, which takes none above the highest.", "The zone's boundary is listed only where a wave doubles the cell. The softest mode there has 55% of its kinetic energy on Te and 45% on Cs, and moves the atoms mostly along a. Te moves furthest.", "The remaining notes are on the crystal's structure and ground state.", "Only estimates put some other structures of this formula higher, so one may still be lower. They rest on stored DFT results in our DFT code's r²SCAN and VASP's r²SCAN, shifted by a fit to the scale of our DFT code's r²SCAN+rVV10. Only the shift depends on structures that a learned potential relaxed."]}, "run_times": {"this_property": ["Our DFT code, r²SCAN+rVV10 single point, 9 runs (8 atoms, 64 k-points): 18 to 25 s each on 4 vCPUs (AMD EPYC), summing to 3.4 min.", "Our DFT code, r²SCAN+rVV10 single point, 37 runs: from 13 s (16 atoms, 32 k-points) to 32 s (32 atoms, 16 k-points) on 16 vCPUs (AMD EPYC), summing to 12 min.", "Our DFT code, r²SCAN DFPT permittivity and Born charges with their ground state (8 atoms, 64 k-points, further k-points of its own for the field's response): 33 s on 16 vCPUs (AMD EPYC).", "phonopy, phonon spectrum and thermal properties from given force constants (8 atoms): 2 s on 4 vCPUs (AMD EPYC).", "phonopy, phonon density of states from given force constants (8 atoms): 2 s on 4 vCPUs (AMD EPYC).", "phonopy, phonon dispersion from given force constants (8 atoms): 2 s on 4 vCPUs (AMD EPYC).", "Together these used 3.6 vCPU-hours."]}}